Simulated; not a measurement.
{"formula": "NbCrFe", "space_group": "Amm2", "property": "relaxed structure and formation energy", "method": {"name": "r²SCAN", "program": "dft", "known_error": "On magnetic metals in our tests, it missed measured formation enthalpies by 0.08 eV per atom and volumes by 2% on average. Its competing phases and elements may have used any of our builds. Put on one zero, their energies agreed within 0.13 meV per atom in nine of ten, but about one magnetic run in fifty ended in another state."}, "notes": ["A learned potential took the relaxation's first steps, and DFT finished it. No distortion of lower symmetry was looked for, except any that an order of spins or orbitals brings, so the crystal may be unstable against one.", "The hull is built from a list of measured and predicted phases of these elements, in the same method. Most of those were relaxed by a learned potential and then loosely by DFT, which in a few left the potential's cell as it was.", "In our tests the cohesive energies of 22 transition metals missed by 0.4 eV per atom on average, and a compound carries its elements' errors in proportion.", "The states at the Fermi level are averaged over about 0.1 eV.", "A label such as Nb1 counts that element's sites, in the structure's order.", "The formation energy is relative to bcc Nb, antiferromagnetic bcc Cr and ferromagnetic bcc Fe.", "Our list of phases has no other structure of this formula, so none was compared.", "The relaxed crystal is itself among the listed phases, one from the Materials Project.", "r²SCAN puts the magnetic metals Cr, Fe and Co too low in energy beside many of their compounds, so one that has been made can seem unstable, most of all where that element is among its competing phases. In our tests, the formation energies of CoSb, Co₂P, Zr₂Co, HfCo₂, FeGe, FeSi and Cr₃Si lay about 0.1 to 0.2 eV per atom above measured ones, but those of Pt's alloys with Cr or Fe (CrPt₃, FePt, FePt₃ and Fe₃Pt) lay about as far below.", "r²SCAN can give a metal moments that are too large, or that the real one lacks, and can choose the wrong order."], "values": {"formation_energy_eV_per_atom": 0.08, "energy_above_hull_meV_per_atom": 101, "cohesive_energy_eV_per_atom": 4.78, "band_gap_eV": 0.0, "states_at_fermi_level_per_eV_per_atom": 0.78, "unenhanced_sommerfeld_coefficient_mJ_per_K2_per_mol_of_atoms": 1.84, "density_g_per_cm3": 8.11, "volume_Å3_per_atom": 13.71, "magnetic_order": "ferrimagnetic", "kind_of_order_is_decided_in_this_method": true, "net_moment_μB_per_formula_unit": 0.43, "dimensions_of_bonding": 3, "is_polar": true, "nearest_neighbours_Å": {"Fe–Fe": 2.38, "Cr–Cr": 2.4, "Cr–Fe": 2.43, "Nb–Fe": 2.82}, "neighbours": {"Nb1": "5 Fe (4 at 2.84 and 1 at 2.86 Å), 7 Cr (2 at 2.85, 2 at 2.86 and 3 at 2.90 Å) and 4 Nb (2 at 2.96, 1 at 2.99 and 1 at 3.00 Å)", "Nb2": "7 Fe at 2.82 to 2.90 Å, 5 Cr (4 at 2.83 and 1 at 2.89 Å) and 4 Nb (2 at 2.96, 1 at 3.00 and 1 at 3.06 Å)", "Cr1": "4 Fe (2 at 2.44, 1 at 2.45 and 1 at 2.49 Å), 2 Cr at 2.44 Å and 6 Nb at 2.83 to 2.90 Å [icosahedron]", "Cr2": "4 Cr (1 at 2.40, 1 at 2.43 and 2 at 2.44 Å), 2 Fe at 2.43 and 2.48 Å and 6 Nb (2 at 2.83, 2 at 2.86 and 2 at 2.90 Å) [icosahedron]", "Fe1": "6 Cr (2 at 2.43, 2 at 2.48 and 2 at 2.49 Å) and 6 Nb (2 at 2.82 and 4 at 2.84 Å) [icosahedron]", "Fe2 and Fe3": "4 Fe at 2.38 to 2.49 Å, 2 Cr at 2.44 to 2.45 Å and 6 Nb at 2.84 to 2.90 Å [icosahedron]"}, "lowest_mixture_of_other_formulas": [{"formula": "Nb6Fe7", "space_group": "R-3m", "share_of_atoms": 0.619, "formation_energy_eV_per_atom": -0.033, "structure_is_from": "the Materials Project"}, {"formula": "Cr", "share_of_atoms": 0.333}, {"formula": "Nb", "share_of_atoms": 0.048}], "energy_above_that_mixture_meV_per_atom": 101}, "structure": {"cell": {"a": 7.969, "b": 4.824, "c": 8.558}, "sites": [["Nb", "4c", 0.1879, 0, 0], ["Nb", "4c", 0.3078, 0, 0.3323], ["Cr", "4c", 0.2517, 0, 0.6664], ["Cr", "4d", 0, 0.2485, 0.2474], ["Fe", "2a", 0, 0, 0.4949], ["Fe", "2b", 0.5, 0, 0.8357], ["Fe", "4e", 0.5, 0.2468, 0.0815]], "relaxed_in": "r²SCAN", "before_relaxation": {"source": "a calculated one from the Materials Project", "space_group": "Amm2", "cell": {"a": 7.803, "b": 4.828, "c": 8.493}, "sites": [["Nb", "4c", 0.1924, 0, 0], ["Nb", "4c", 0.3147, 0, 0.3327], ["Cr", "4c", 0.2591, 0, 0.666], ["Cr", "4d", 0, 0.2441, 0.2526], ["Fe", "2a", 0, 0, 0.496], ["Fe", "2b", 0.5, 0, 0.8394], ["Fe", "4e", 0.5, 0.2436, 0.0821]]}}, "run_times": {"relaxation_and_ground_state": ["r²SCAN single point, 3 runs (12 atoms, spin-polarised): from 2.5 min (75 k-points) to 7.8 min (256 k-points, light settings) on 4 vCPUs, summing to 15 min.", "r²SCAN single point, 2 runs (12 atoms, 320 k-points, spin-polarised, light settings): 4.1 to 5.2 min each on 16 vCPUs.", "r²SCAN single point (12 atoms, 320 k-points, spin-polarised, light settings): 5.1 min on 32 vCPUs (AMD EPYC).", "r²SCAN single point (12 atoms, 320 k-points, spin-polarised, light settings): 3.0 min on one H100 GPU.", "r²SCAN relaxation, 2 runs (12 atoms, 256 k-points, spin-polarised): 99 s (6 steps) and 3.9 min (9 steps) on 4 vCPUs.", "r²SCAN relaxation, 2 runs (12 atoms, spin-polarised): 63 s (256 k-points, 8 steps) and 2.2 min (240 k-points, 11 steps) on 16 vCPUs (Intel Xeon).", "r²SCAN single point, 37 runs: from 20 s (12 atoms, 320 k-points, light settings) to 6.3 min (24 atoms, 160 k-points, spin-polarised, light settings) on 4 vCPUs, summing to 93 min.", "r²SCAN single point, 29 runs (spin-polarised, light settings): from 19 s to 1.8 min (both of those: 12 atoms, 320 k-points) on 16 vCPUs, summing to 26 min.", "r²SCAN single point, with its SCF unconverged, 2 runs (12 atoms, 320 k-points, spin-polarised, light settings): 9.6 to 18 min each on 4 vCPUs.", "r²SCAN single point, with its SCF unconverged, 2 runs (12 atoms, 320 k-points, spin-polarised, light settings): 5.8 to 6.2 min each on 16 vCPUs (AMD EPYC).", "r²SCAN single point with band energies (12 atoms, 600 k-points, bands at 233 k-points, spin-polarised): 68 s on 16 vCPUs (Intel Xeon).", "Together these used 26 vCPU-hours and 3.0 min of an H100."]}}